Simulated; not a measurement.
{"formula": "Ag2AlCl6", "space_group": "C2/c", "property": "Bader charges", "method": {"name": "r²SCAN+rVV10, with Bader's analysis of the density", "program": "our DFT code", "known_error": "In our tests on over 100 crystals, our DFT code's and VASP's mean charges of an element differed by 0.01 e in the median, and by about 0.3 e at most, in perchlorates, where our DFT code's match a calculation with all the electrons."}, "notes": ["Sites are numbered by element in the order of the structure's list, and are given only where an element's atoms differ by 0.05 e or more.", "A Bader charge is not an oxidation state: in a salt it's usually smaller, and in an alloy it also counts how the atoms share the space.", "Our own script averages the atoms' charges, and gives any maximum of the density on a bond between two like atoms of a non-metal or metalloid to those atoms.", "Electrons between the atoms, as in an electride, count as an atom's unless the density has a maximum there."], "caution": "The crystal's structure or ground state is in some doubt; see the notes after the results.", "structure": {"cell": {"a": 11.976, "b": 15.493, "c": 5.084, "beta": 114.6}, "sites": [["Ag", "8f", 0.1353, 0.0897, 0.1042], ["Al", "4e", 0, 0.6666, 0.25], ["Cl", "8f", 0.1132, 0.4129, 0.6179], ["Cl", "8f", 0.12, 0.2553, 0.1109], ["Cl", "8f", 0.1307, 0.0789, 0.6026]], "relaxed_in": "r²SCAN+rVV10", "starting_structure": "a calculated one from the Alexandria database"}, "values": {"mean_charges_e": {"Ag": 0.76, "Al": 2.46, "Cl": -0.66}, "charges_of_unlike_sites_e": {"Cl1": -0.77, "Cl2": -0.74, "Cl3": -0.48}, "mean_basin_volumes_Å3": {"Ag": 17.4, "Al": 4.6, "Cl": 29.2}}, "ground_state": {"method": "r²SCAN+rVV10", "program": "our DFT code", "energy_above_hull_meV_per_atom": 12, "magnetic_order": "none"}, "notes_on_the_results": {"notes": ["The remaining notes are on the crystal's structure and ground state.", "Started from a learned potential's guess instead, DFT relaxes the crystal into another form, with space group C2/c and 23.71 Å³ per atom, which is 5 meV per atom lower.", "By the formula's charges, there are holes on its Ag or its anions, which r²SCAN+rVV10 may spread too far. So the real crystal may have moments or a gap, as most other salts with such holes do in our calculations."]}, "run_times": {"this_property": ["Our DFT code, r²SCAN+rVV10 single point with Bader charges (18 atoms, 225 k-points): 33 s on 16 vCPUs (Intel Xeon)."]}}